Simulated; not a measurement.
{"formula": "La2V2N5", "space_group": "C2/m", "property": "electric field gradients and quadrupole couplings", "method": {"name": "r²SCAN", "program": "dft", "known_error": "In our tests on 74 crystals, 83 quadrupole couplings of various elements lay typically 10% from the measured ones, and within 25% four times in five, though small ones can be far off."}, "notes": ["The gradients are for atoms at rest. Vzz is the tensor's principal value of largest size. A coupling is the size of eQVzz/h, for the isotope's tabulated quadrupole moment Q (Stone, IAEA, INDC(NDS)-0833, 2021). A site's number counts its element's sites in the structure's order."], "caution": "Some of these results are doubtful; see the notes after them.", "values": {"sites": {"La": {"Vzz_1e21_V_per_m2": 17.7, "asymmetry": 0.15, "isotope": "139La", "quadrupole_coupling_size_MHz": 88.1, "highest_NQR_line_MHz": 18.8}, "V": {"Vzz_1e21_V_per_m2": -3.44, "asymmetry": 0.48, "Vzz_axis": "at 65° to its shortest bond (to N)", "isotope": "51V", "quadrupole_coupling_size_MHz": 4.33, "highest_NQR_line_MHz": 0.905}, "N1": {"Vzz_1e21_V_per_m2": -1.66, "asymmetry": 0.48, "isotope": "14N", "quadrupole_coupling_size_MHz": 0.819, "highest_NQR_line_MHz": 0.713}, "N2": {"Vzz_1e21_V_per_m2": -1.67, "asymmetry": 0.4, "isotope": "14N", "quadrupole_coupling_size_MHz": 0.825, "highest_NQR_line_MHz": 0.7}, "N3": {"Vzz_1e21_V_per_m2": -1.04, "asymmetry": 1.0, "isotope": "14N", "quadrupole_coupling_size_MHz": 0.516, "highest_NQR_line_MHz": 0.515}}}, "structure": {"cell": {"a": 10.923, "b": 4.016, "c": 5.833, "beta": 108.75}, "sites": [["La", "4i", 0.4039, 0, 0.6887], ["V", "4i", 0.1619, 0, 0.8924], ["N", "2a", 0, 0, 0], ["N", "4i", 0.1563, 0, 0.5935], ["N", "4i", 0.3403, 0, 0.0595]], "relaxed_in": "r²SCAN", "starting_structure": "a calculated one from the Alexandria database"}, "ground_state": {"method": "r²SCAN", "program": "dft", "energy_above_hull_meV_per_atom": 70, "magnetic_order": "none"}, "notes_on_the_results": {"notes": ["By Löwdin's projections, V's d orbitals hold 3.54 electrons, and dxy + dx²−y² − (dxz + dyz)/2 − dz² is −0.03, with z along the axis of Vzz. These counts move charge from anions to cations, so they compare only between sites with like neighbours, and to about 0.03 electron. A positive imbalance makes Vzz more positive, but uneven p orbitals, which aren't counted, often outweigh it.", "At La, N1, N2 and N3, a coarser mesh of k-points may change the gradient by up to a quarter, or by 0.04 × 10²¹ V/m² where it is small.", "Where the asymmetry is near 1, Vzz's sign and axis say little."]}, "run_times": {"this_property": ["r²SCAN single point with electric field gradients, 2 runs (9 atoms): 25 s (1,617 k-points) and 57 s (3,402 k-points) on 16 vCPUs (Intel Xeon).", "r²SCAN single point (9 atoms, 768 k-points): 6 s on 16 vCPUs (AMD EPYC).", "Together these used 23 vCPU-minutes."]}}